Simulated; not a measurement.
{"property": "binding of a point defect to a dislocation", "host": "SiC", "host_structure": "4H", "dislocation": "threading edge (a-type) dislocation", "burgers_vector": "1/3⟨11-20⟩, 3.08 Å long", "line": "[0001]", "glide_plane": "{1-100}", "form": "a bonding from a further search", "defect": "interstitial Na", "series": ["Interstitials at the threading edge (a-type) dislocation in 4H-SiC, by defect", "Interstitial Na at the dislocations of 4H-SiC, by dislocation"], "definition": "The defect's energy in the perfect crystal less that at its best place found at the core, each over the same cell without it, so that a positive value means attraction. The defect is defined by the atoms added and removed, and may take any shape. The main value has the Fermi level at the middle of each method's own gap, and on each side the charge that HSE06 makes stable there, among those found. The cores' own bands keep their filling.", "cell": "A periodic cell of 480 atoms, 10.1 Å long along the line, has two straight dislocations of opposite sign. Each lies 14 Å from the nearest other, and the cell was strained to cancel its mean stress, except along the line. One dislocation takes the defect.", "method": "Plane-wave PAW DFT in our DFT code, at 0 K, with no vibrations or spin–orbit coupling. Every run has a cutoff of 330 eV (the middle of its fade, and below the program's default for many elements) and Gaussian smearing of 0.01 eV. r²SCAN relaxed the structures, at its own lattice. The values in HSE06 and a dielectric-dependent r²SCAN hybrid (15.1% exact exchange, which is 1/ε∞ in r²SCAN) are single points on those. Each supercell's energy follows our DFT code's search for lower electronic states, magnetic ones included. The reference is a perfect supercell of 480 atoms with the same length along the line. Forces are under 0.02 eV/Å, at the k-point (¼, ¼, ¼). Charged cells have Kumagai and Oba's correction, with r²SCAN's static permittivity (a mean of 10.0), and the two cells are aligned by the potential at the atoms farthest from the cores. A charge counts only where our own test finds its carriers bound to the defect, and not spread through the cell or along a core. A carrier that only a hybrid's own relaxation would trap is missed.", "search": "At the core the learned potential PET-MAD made 96 relaxations, from unlike hollows and other places and from random leaps. At each charge of the main search another learned potential relaxed 76 starts. In 288 more in all, the interstitial had changed places with a near atom. DFT relaxed 31 structures: the lowest of those, and at other charges its own lowest and some with a bond opened. The perfect crystal was searched likewise, with 2 in DFT.", "known_errors": "This kind of calculation missed its small check against measurements. In Si, r²SCAN binds neutral O 44% and neutral B 90% more strongly than measured, and neutral Au 53% more weakly, though measurements average over sites. A weaker check of sites, mostly against images of nitride alloys, passed with 9 of 10: in eight cases in GaN, AlN and diamond (four from one experiment) r²SCAN puts the solute on the observed side of the core, as its size alone would, and in GaN it picks the dislocation that gathers more Al, but not the one that gathers more Mg. Binding energies in other hosts, and the charge levels, are unchecked. In 15 repeats, a cell with 1.8 times the atoms changed r²SCAN's binding by 0.025 eV (3%) on average, and by up to 0.08 eV (20%) for a charged dopant in GaAs. In 5, a longer line changed it by 0.016 eV (1%) on average. In 29 random cases, two searches from different seeds, one twice as wide and neither with exchanges of atoms, gave main values within 0.05 eV in 25. For a vacancy and an interstitial in SiC they differed by 0.6 and 0.7 eV (19 and 66%). In 6 cases the energy at some charge differed by over 0.1 eV, so the other charges and the levels are less sure. On 67 bindings in 14 semiconductors, r²SCAN in VASP differed by 0.024 eV (2%) on average, and at most by 0.18 eV (43%), for Cu in InP. That leaves out five in which VASP ended in another spin state, and those in which it gave no value. In 58 tests of r²SCAN, PBEsol and RPBE on small cells, these settings gave forces within 0.5% of those at 600 eV with the default cores.", "doubts": ["Some of these results are doubtful; see the notes after them."], "charge": {"at_the_core": -1, "in_the_perfect_crystal": 1}, "binding_energy_eV": {"r²SCAN": 6.05, "HSE06": 5.74, "dielectric-dependent r²SCAN hybrid": 5.96}, "by_charge": {"+3": {"r²SCAN at the core": "leaves holes in a band", "r²SCAN in the perfect crystal": "not calculated"}, "+1": {"r²SCAN at the core": "5 C + 7 Si at 2.43–3.02 Å, 0.0 μB", "r²SCAN in the perfect crystal": "6 C + 6 Si at 2.09–2.48 Å, 0.0 μB", "binding_eV": {"r²SCAN": 5.35, "HSE06": 5.32}}, "0": {"r²SCAN at the core": "4 C + 2 Si at 2.31–2.88 Å, 1.0 μB", "r²SCAN in the perfect crystal": "leaves electrons in a band"}, "−1": {"r²SCAN at the core": "4 C + 1 Si at 2.25–2.76 Å, 0.0 μB", "r²SCAN in the perfect crystal": "not calculated"}, "−2": {"r²SCAN at the core": "4 C + 2 Si at 2.26–2.78 Å, 1.0 μB, but not stable while the clean core is neutral, so the core itself may hold these carriers", "r²SCAN in the perfect crystal": "not calculated"}, "−3": {"r²SCAN at the core": "5 C + 3 Si at 2.24–2.78 Å, 0.0 μB, but not stable while the clean core is neutral, so the core itself may hold these carriers", "r²SCAN in the perfect crystal": "not calculated"}}, "charge_levels": {"about": "Transitions between the charges that count, in eV above the perfect crystal's valence edge, so with no shallow, hydrogen-like ones. HSE06 has only the charges that r²SCAN makes stable, or nearly so, in or near its gap, at the core or in the crystal. The core's are given only within the window in which the clean core stays neutral, as judged by the clean array's bands and by opening or forming a bond to trap two carriers, with like trials of one. Here it's narrowed by a deeper trap, which separate runs found by relaxing a guest's charged form without the guest.", "r²SCAN": {"crystal's_gap": 2.61, "in_the_perfect_crystal": "none found", "window": [0.69, 1.22], "at_the_core": {"0/−1": 1.04}, "binding_eV_with_the_Fermi_level_at_the_window's_ends": [5.35, 5.88]}, "HSE06": {"crystal's_gap": 3.14, "in_the_perfect_crystal": "none found", "window": [0.97, 1.71], "at_the_core": {"0/−1": 1.4}, "binding_eV_with_the_Fermi_level_at_the_window's_ends": [5.32, 6.02]}}, "by_place": {"about": "r²SCAN's binding at each unlike place that it relaxed, with the charge +1 there and in the perfect crystal.", "columns": ["x from the core's middle (Å)", "y", "the clean site's volume (% over the crystal's)", "nearest atoms", "binding (eV)"], "rows": [[0.4, -0.3, 12.8, "5 C + 7 Si at 2.43–3.02 Å", 5.35], [0.6, -0.7, 21.5, "4 C + 3 Si at 2.34–2.89 Å, with 2 μB, for 0 in the crystal", 4.98], [0.2, -0.1, 16.2, "3 C + 2 Si at 2.12–2.62 Å", 4.94], [-0.7, -0.3, 25.6, "4 C + 2 Si at 2.26–2.74 Å", 4.92], [0.3, 1.1, 9.6, "7 C + 6 Si at 2.30–2.87 Å", 4.56], [0.1, 0.5, 13.5, "1 C + 2 Si at 2.15–2.61 Å", 4.39]]}, "structures_in_r²SCAN": {"about": "Of the main states. Atoms are given in Å from the guest, with z along the line, and at the core y normal to {1-100}. The crystal's nearest neighbours are 1.89 Å apart. An interstitial's clean site is the six nearest atoms of the clean cell. A Löwdin charge depends on its basis, and suits only a comparison of the two places.", "clean_core": {"period_ang": 10.08, "in_10.08_ang_of_line": {"rings_of_3_4_5_or_7_atoms": {"4": 1, "5": 2, "7": 2}, "atoms_without_their_four_usual_neighbours": {"C bonded to 1 C and 3 Si": 2, "C bonded to 3 Si": 3, "Si bonded to 3 C": 3, "Si bonded to 3 C and 1 Si": 2}}, "shortest_and_longest_bonds_ang": {"Si–C": [1.74, 2.07], "Si–Si": [2.21, 2.21], "C–C": [1.63, 1.63]}, "least_and_greatest_bond_angle_deg": [81, 135]}, "at_the_core": {"ang_from_the_core's_middle": 0.9, "side": "away from the extra half-plane (stretched)", "clean_site's_Voronoi_volume_percent_over_the_crystal's": 21.5, "electron's_potential_energy_at_the_clean_site_over_the_far_atoms'_eV": -0.22, "nearest_atoms": "4 C + 1 Si at 2.25–2.76 Å", "host_atoms_that_moved_over_0.3_bonds": 1, "Lowdin_charge_e": 0.72, "moment_added_to_the_cell_muB": 0.0, "charge_correction_eV": 0.06, "atoms": ["Na 0.00 0.00 0.00", "C -0.06 -2.23 -0.30", "C 2.25 0.85 -0.30", "C 0.67 -0.23 2.46", "C -2.44 0.91 -0.23", "Si -0.54 0.96 2.53", "Si -0.21 2.86 0.39", "Si -0.06 -1.99 -2.11", "Si 2.02 0.74 -2.10", "Si -2.23 0.76 -2.07", "Si 1.52 -2.92 0.36", "Si -1.63 -2.90 0.37", "C 1.65 -1.07 -2.73"]}, "in_the_perfect_crystal": {"nearest_atoms": "6 C + 6 Si at 2.09–2.48 Å", "host_atoms_that_moved_over_0.3_bonds": 0, "Lowdin_charge_e": 0.82, "moment_added_to_the_cell_muB": 0.0, "charge_correction_eV": 0.09, "atoms": ["Na 0.00 0.00 0.00", "C 1.60 0.92 0.99", "C -1.60 0.92 0.99", "C 0.00 -1.84 0.99", "Si -1.69 0.97 -1.00", "Si 1.69 0.97 -1.00", "Si 0.00 -1.95 -1.00", "C 1.55 -0.89 -1.55", "C -1.55 -0.89 -1.55", "C 0.00 1.79 -1.55", "Si 1.60 -0.92 1.64", "Si -1.60 -0.92 1.64", "Si 0.00 1.85 1.64"]}}, "notes_on_the_results": {"doubts": ["With the guest taken out again, the dislocation relaxed up to 1.12 eV below the clean cell in r²SCAN. In every method such a fall is taken off the binding of each state whose core has changed in that way, which the main one's hasn't. A state that is only about halfway there is unsure by the whole fall, and a level includes any difference between its two charges' falls.", "In r²SCAN the clean cell would itself take up charge at that Fermi level, so the neutral line isn't the true reference there.", "The cell's two cores are bonded differently, and the defect's has more dangling bonds than the other, so a better rebuilt core would probably bind less."]}, "run_times": ["r²SCAN relaxation of the host alone in the dipole's cell, with a search for lower electronic states, in our DFT code (480 atoms): 604 s on 16 vCPUs (AMD EPYC).", "a search of a defect's sites and shapes, with the learned potential PET-MAD, 2 runs (480 atoms): 256 to 628 s each on 16 vCPUs (AMD EPYC, Intel Xeon).", "r²SCAN relaxation of the defect in the dipole's cell, with a search for lower electronic states, in our DFT code, 31 runs (481 atoms): 18 to 112 s each on one H100.", "relaxations with a learned potential, and not DFT, 16 runs (481 atoms): 4 to 27 s each on one shared H100.", "r²SCAN relaxation of the host after the guest has left, in the dipole's cell, with a search for lower electronic states, in our DFT code, 9 runs (480 atoms): 20 to 56 s each on one H100.", "HSE06 single point of the defect in the dipole's cell, with a search for lower electronic states, in our DFT code, 4 runs (481 atoms): 24 to 30 s each on one H100.", "HSE06 single point of the host alone in the dipole's cell, with a search for lower electronic states, in our DFT code (480 atoms): 24 s on one H200.", "HSE06 single point of the host after the guest has left, in the dipole's cell, with a search for lower electronic states, in our DFT code (480 atoms): 39 s on one H100.", "r²SCAN relaxation of carriers that the clean core traps, in the dipole's cell, with a search for lower electronic states, in our DFT code, 13 runs (480 atoms): 650 to 3,974 s each on 16 vCPUs (AMD EPYC, Intel Xeon).", "HSE06 single point of carriers that the clean core traps, in the dipole's cell, with a search for lower electronic states, in our DFT code, 2 runs (480 atoms): 26 to 27 s each on one H200.", "HSE06 single point of carriers that the clean core traps, in the dipole's cell, with a search for lower electronic states, in our DFT code, 4 runs (480 atoms): 965 to 1,802 s each on 16 vCPUs (AMD EPYC, AMD EPYC 9755, Intel Xeon).", "r²SCAN relaxation of the host after the guest has left, in the dipole's cell, with a search for lower electronic states, in our DFT code (480 atoms): 831 s on 16 vCPUs (Intel Xeon).", "dielectric-dependent r²SCAN hybrid single point of the defect in the dipole's cell, with a search for lower electronic states, in our DFT code (481 atoms): 42 s on one H100.", "dielectric-dependent r²SCAN hybrid single point of the host alone in the dipole's cell, with a search for lower electronic states, in our DFT code (480 atoms): 31 s on one H200.", "r²SCAN relaxation of the host alone in the perfect supercell, with a search for lower electronic states, in our DFT code (480 atoms): 204 s on 16 vCPUs (AMD EPYC).", "r²SCAN relaxation of the defect in the perfect supercell, with a search for lower electronic states, in our DFT code, 2 runs (481 atoms): 15 to 24 s each on one H100.", "HSE06 single point of the defect in the perfect supercell, with a search for lower electronic states, in our DFT code (481 atoms): 24 s on one H100.", "HSE06 single point of the host alone in the perfect supercell, with a search for lower electronic states, in our DFT code (480 atoms): 27 s on one H100.", "dielectric-dependent r²SCAN hybrid single point of the defect in the perfect supercell, with a search for lower electronic states, in our DFT code (481 atoms): 31 s on one H100.", "dielectric-dependent r²SCAN hybrid single point of the host alone in the perfect supercell, with a search for lower electronic states, in our DFT code (480 atoms): 33 s on one H100."]}